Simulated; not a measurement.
{"formula": "Ba2SmBiO6", "space_group": "R-3", "property": "relaxed structure and formation energy", "method": {"name": "r²SCAN", "program": "our DFT code", "known_error": "On compounds of trivalent lanthanides with 4f in the core in our tests, it missed measured volumes by 1.5% and five formation enthalpies by 0.1 eV per atom on average. Its competing phases and elements may have used any of our builds. Put on one zero, their energies agreed within 0.13 meV per atom in nine of ten, but about one magnetic run in fifty ended in another state."}, "notes": ["A learned potential took the relaxation's first steps, and DFT finished it. No distortion of lower symmetry was looked for, except any that an order of spins or orbitals brings, so the crystal may be unstable against one.", "The values with spin–orbit coupling rest on a further run, with no atom moved. All the others leave it out. In our tests on four compounds of Pb, formation energies lay 0.12 eV per atom below measured enthalpies on average without the coupling, and 0.03 below with it.", "The hull is built from a list of measured and predicted phases of these elements, in the same method. Most of those were relaxed by a learned potential and then loosely by DFT, which in a few left the potential's cell as it was.", "The formation energy is relative to bcc Ba, rhombohedral Sm, rhombohedral Bi and O₂ molecules.", "Sm is calculated as trivalent, with its 4f electrons held in the core, so their moment and levels are left out. Its PAW file is pslibrary's, regenerated with an added f projector that was set by agreement with VASP.", "Holding 4f in the core leaves false steps in formation energy from one lanthanide to the next. In our tests against measurement, and relative to La₂O₃, the sesquioxides in plain r²SCAN are bound too weakly by 0.4 eV for each Pr, 0.25 for Nd and 0.1 for Sm, and too strongly by up to 0.1 for Tb to Er and 0.2 for Tm. Gd's and Lu's, with 4f in the valence, are 0.15 and 0.2 too weak on that scale. The steps are smaller in alloys. The energy above the hull mostly cancels these steps. A frozen 4f shell overstates the lanthanides' contraction. In our r²SCAN tests against measured cells, insulators' volumes were typically 2% too large with Pr or Nd and 1 to 2% too small with Dy to Tm, against 0.5% too large with Y, La or Lu. Sm's empty 4f level may really lie below the conduction band, and narrow the gap.", "The gap in r²SCAN is usually too narrow, unless a real 4f level lies inside it.", "Its values with spin–orbit coupling are our DFT code's without it, plus the changes that VASP finds in r²SCAN, since our DFT code can't add it with our PAW files that hold 4f electrons in the core."], "structure": {"cell": {"a": 6.165, "c": 14.939}, "sites": [["Ba", "6c", 0, 0, 0.2513], ["Sm", "3a", 0, 0, 0], ["Bi", "3b", 0, 0, 0.5], ["O", "18f", 0.0164, 0.4541, 0.2473]], "relaxed_in": "r²SCAN", "before_relaxation": {"source": "a calculated one from the Alexandria database", "space_group": "R-3", "cell": {"a": 6.24, "c": 15.111}, "sites": [["Ba", "6c", 0, 0, 0.2516], ["Sm", "3a", 0, 0, 0], ["Bi", "3b", 0, 0, 0.5], ["O", "18f", 0.0143, 0.451, 0.248]]}}, "values": {"formation_energy_eV_per_atom": -2.625, "energy_above_hull_meV_per_atom": 0, "band_gap_eV": 2.73, "gap_is_direct": true, "least_direct_gap_eV": 2.73, "density_g_per_cm3": 7.39, "volume_Å3_per_atom": 16.39, "magnetic_order_without_4f_moments": "none", "formation_energy_with_spin_orbit_eV_per_atom": -2.584, "band_gap_with_spin_orbit_eV": 2.75, "least_direct_gap_with_spin_orbit_eV": 2.75, "dimensions_of_bonding": 3, "is_polar": false, "nearest_neighbours_Å": {"Bi–O": 2.1, "Sm–O": 2.29, "Ba–O": 2.75}, "neighbours": {"Ba": "12 O at 2.75 to 3.42 Å [distorted BaO₁₂ cuboctahedron]", "Sm": "6 O at 2.29 Å [SmO₆ octahedron]", "Bi": "6 O at 2.10 Å [BiO₆ octahedron]", "O": "1 Bi at 2.10 Å, 1 Sm at 2.29 Å and 4 Ba at 2.75 to 3.42 Å"}, "shortest_distances_of_other_pairs_Å": {"Ba–Bi": 3.72, "Ba–Sm": 3.75}, "lowest_mixture_of_other_formulas": [{"formula": "Ba4Bi2O9", "space_group": "P-1", "share_of_atoms": 0.75, "formation_energy_eV_per_atom": -2.152, "structure_is_by_analogy": true}, {"formula": "Sm2O3", "space_group": "Ia-3", "share_of_atoms": 0.25, "formation_energy_eV_per_atom": -3.729, "structure_is_from": "the Materials Project"}], "energy_above_that_mixture_meV_per_atom": -79}, "notes_on_the_results": {"notes": ["Through its 12 O, Ba shares faces with 6 Ba, 4 Sm and 4 Bi, and corners with 12 Ba. Through its 6 O, Sm shares faces with 8 Ba, and corners with 6 Bi. Through its 6 O, Bi shares faces with 8 Ba, and corners with 6 Sm.", "Another structure of this formula, one built by analogy with a form of Ba₂NdBiO₆, in space group C2/m, is level with the crystal, and has nearly the same volume.", "The relaxed crystal is itself among the listed phases, one built by analogy with a form of Ba₂LuBiO₆.", "No moments survive from a start with parallel spins.", "The band gap is direct, at the zone-boundary point k = (0, 0.5, 1). The valence bands are as high at a point near k = (0, 0.38, 0.76), to within 0.01 eV. Here k is in the reciprocal axes of the conventional cell.", "In VASP's r²SCAN, the gap with spin–orbit coupling is 2.73 eV, against 2.71 eV without it."]}, "run_times": {"relaxation_and_ground_state": ["The learned potential PET-OMat, first guess at the structure, which DFT may not use (10 atoms): 6 s on 4 vCPUs (AMD EPYC).", "Our DFT code, r²SCAN single point, 2 runs (10 atoms): 7 s (6×6×6 k-mesh) and 11 s (4×4×4 k-mesh, spin-polarised) on 4 vCPUs.", "Our DFT code, r²SCAN relaxation (10 atoms, 4×4×4 k-mesh, 5 steps): 8 s on 4 vCPUs (Intel Xeon).", "Our DFT code, r²SCAN single point with band energies, 2 runs (10 atoms, 4×4×4 k-mesh): 8 s (bands at 81 k-points) and 31 s (bands at 46 k-points) on 4 vCPUs."]}}